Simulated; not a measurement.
{"formula": "Y5Pt", "space_group": "C2/m", "property": "Bader charges", "method": {"name": "r²SCAN, with Bader's analysis of the density", "program": "our DFT code", "known_error": "In our tests on over 100 crystals, our DFT code's and VASP's mean charges of an element differed by 0.01 e in the median, and by about 0.3 e at most, in perchlorates, where our DFT code's match a calculation with all the electrons."}, "notes": ["Sites are numbered by element in the order of the structure's list, and are given only where an element's atoms differ by 0.05 e or more.", "A Bader charge is not an oxidation state: in a salt it's usually smaller, and in an alloy it also counts how the atoms share the space.", "Our own script averages the atoms' charges, and gives any maximum of the density on a bond between two like atoms of a non-metal or metalloid to those atoms.", "Electrons between the atoms, as in an electride, count as an atom's unless the density has a maximum there.", "The values leave out spin–orbit coupling.", "The remaining notes are on the crystal's structure and ground state.", "r²SCAN can give a metal moments that are too large, or that the real one lacks, and can choose the wrong order."], "values": {"mean_charges_e": {"Y": 0.55, "Pt": -2.76}, "charges_of_unlike_sites_e": {"Y1": 0.21, "Y2": 0.78, "Y3": 0.49}, "mean_basin_volumes_Å3": {"Y": 27.8, "Pt": 37.6}}, "structure": {"cell": {"a": 12.259, "b": 3.662, "c": 8.511, "beta": 112.56}, "sites": [["Y", "2a", 0, 0, 0], ["Y", "4i", 0.3311, 0, 0.21], ["Y", "4i", 0.3691, 0, 0.6256], ["Pt", "2c", 0, 0, 0.5]], "relaxed_in": "r²SCAN", "starting_structure": "a calculated one from the Alexandria database"}, "ground_state": {"method": "r²SCAN", "program": "our DFT code", "energy_above_hull_meV_per_atom": 99, "magnetic_order": "ferromagnetic"}, "run_times": {"this_property": ["Our DFT code, r²SCAN single point with Bader charges (6 atoms, 576 k-points, spin-polarised): 3.2 min on 16 vCPUs (AMD EPYC)."]}}